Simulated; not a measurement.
{"formula": "RbLi3Np2S6", "space_group": "C2/m", "property": "band gap", "method": {"name": "HSE06, without phonons or spin–orbit coupling", "program": "dft", "known_error": "We have no test on such magnets, and in our tests on four magnetic dioxides of actinides HSE06 missed the measured gap by 0.3 eV on average."}, "notes": ["Whether the gap is direct is judged in the zone of the magnetic cell, which is twice as large as the crystal's primitive cell and folds its bands.", "Spin–orbit coupling, which is left out, splits a partly filled f shell, and may change this gap markedly.", "The remaining notes are on the crystal's structure and ground state.", "A partly filled 5f shell has several states in r²SCAN, and a calculation can end in one that is up to 0.1 eV per atom above the lowest, with another gap and another ranking of the magnetic orders.", "The ground state's moments on neptunium are the spins alone, without the orbital moments that spin–orbit coupling brings. The real moments on neptunium, and their order, may be quite different, or they may vanish.", "r²SCAN puts the filled 5f levels of neptunium too high and the empty ones too low, so the real gap may be much wider than r²SCAN's.", "r²SCAN+rVV10 can choose the wrong magnetic order, or give one to a crystal that really has none."], "caution": "The crystal's structure or ground state is in some doubt; see the notes after the results.", "structure": {"cell": {"a": 15.833, "b": 4.015, "c": 9.265, "beta": 97.93}, "sites": [["Rb", "2a", 0, 0, 0], ["Li", "2c", 0, 0, 0.5], ["Li", "4i", 0.3525, 0, 0.2794], ["Np", "4i", 0.3327, 0, 0.6616], ["S", "4i", 0.1618, 0, 0.5489], ["S", "4i", 0.201, 0, 0.1667], ["S", "4i", 0.4951, 0, 0.7118]], "relaxed_in": "r²SCAN+rVV10", "starting_structure": "a calculated one from the Alexandria database"}, "values": {"band_gap_eV": 2.07, "gap_type": "indirect", "least_direct_gap_eV": 2.17, "band_gap_with_spin_orbit_eV": null}, "ground_state": {"method": "r²SCAN+rVV10", "program": "dft", "energy_above_hull_meV_per_atom": 93, "band_gap_eV": 0.91, "band_gap_with_spin_orbit_eV": 0.77, "magnetic_order": "antiferromagnetic", "kind_of_order_is_decided_in_this_method": false}, "notes_on_the_results": {"notes": ["HSE06 with spin–orbit coupling isn't set up here for magnets. The change that the coupling makes in r²SCAN+rVV10 would leave a gap of 1.93 eV, but what it does to this partly filled shell there needn't hold in HSE06.", "The remaining notes are on the crystal's structure and ground state.", "A run with spin–orbit coupling can settle in several states, so it was started both afresh and from the saved density of a run without the coupling. The start from the density gives the values with the coupling, since it ended 124 meV per Np atom below the fresh start, which had a gap of 0.76 eV. These starts can't rule out a still lower state. Each run that read the density was on the DFT code, and its time includes a repeat of the run that saved it.", "The magnetic order is undecided, since the states that were compared may fill their orbitals differently."]}, "run_times": {"this_property": ["HSE06 single point with band energies (24 atoms, 15 k-points, bands at 7 k-points, spin-polarised): 31 min on 16 vCPUs (Intel Xeon).", "HSE06 single point with band energies (24 atoms, 15 k-points, bands at 7 k-points, spin-polarised): 11 min on 32 vCPUs (Intel Xeon).", "PBEsol+U single point, 2 runs (24 atoms, 12 k-points, spin-polarised): 24 s to 1.9 min each on 4 vCPUs (Intel Xeon).", "PBEsol+U search for the lowest filling of the orbitals (24 atoms, 12 k-points, spin-polarised, light settings): 10 min on 4 vCPUs (Intel Xeon).", "Together these used 15 vCPU-hours."]}}